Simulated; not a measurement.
{"formula": "Bi2O(PO4)", "space_group": "C2/c", "property": "phonon spectrum", "method": {"name": "harmonic phonons by finite displacements in r²SCAN", "program": "The DFT code for the forces and phonopy 4.13 for the interpolation, with our own scripts for the force constants and sums", "known_error": "In our tests of r²SCAN on insulators without moments, the highest optical frequency at Γ, without any longitudinal shift, was typically 1.3% from the measured one (91 crystals) and the entropy at 298 K 1.2% (62), with nine in ten within about 6 and 4%, but one soft polar mode was 30% too low."}, "notes": ["The force constants are from frozen waves at 6 distinct wavevectors, on a superlattice that is at least 14 Å across.", "The LO–TO splitting is from Born charges and ε∞ found by perturbation theory with r²SCAN.", "The optical frequencies at Γ are without the shift of the longitudinal modes.", "The sums over the modes are given whether or not the crystal survives to each temperature, and leave out anharmonicity and thermal expansion.", "An instability between the calculated wavevectors could be missed, as could a weak one to a uniform strain.", "The Debye temperature is that of a Debye spectrum with the same mean frequency, and can lie far from the usual one, which rests on the sound waves.", "Wavevectors q are in the reciprocal axes of the conventional cell.", "The vibrations are calculated without spin–orbit coupling, which can shift them with such heavy atoms.", "The remaining notes are on the crystal's structure and ground state.", "The gap in r²SCAN is typically 20 to 30% too narrow, by our tests.", "With spin–orbit coupling a gap in r²SCAN is usually too narrow, so it needn't be nearer the real one than the gap without."], "caution": "Some of these results are doubtful; see the notes after them.", "values": {"has_imaginary_modes": false, "highest_frequency_cm-1": 1112, "optical_frequencies_at_gamma_cm-1": [17, 40, 43, 52, 59, 60, 61, 62, 67, 67, 70, 72, 79, 83, 86, 87, 89, 93, 95, 97, 103, 108, 108, 118, 122, 125, 132, 133, 134, 140, 147, 151, 158, 164, 166, 166, 175, 183, 201, 205, 206, 208, 214, 214, 231, 240, 245, 289, 303, 334, 347, 352, 359, 408, 421, 427, 428, 456, 456, 457, 462, 495, 506, 509, 521, 526, 528, 533, 536, 551, 551, 555, 564, 600, 609, 609, 621, 930, 930, 932, 936, 942, 943, 947, 947, 985, 987, 1002, 1008, 1055, 1056, 1066, 1093], "highest_longitudinal_frequency_at_gamma_cm-1": 1112, "frequencies_at_zone_boundary_cm-1": {"q = (0, 0, 1/2)": [14, 14, 32, 32, 43, 43, 48, 48, 54, 54, 63, 63, 73, 73, 78, 78, 86, 86, 87, 87, 98, 98, 99, 99, 107, 107, 117, 117, 127, 127, 138, 138, 142, 142, 162, 162, 165, 165, 168, 168, 201, 201, 205, 205, 218, 218, 230, 230, 258, 258, 304, 304, 344, 344, 354, 354, 420, 420, 430, 430, 455, 455, 468, 468, 499, 499, 520, 520, 526, 526, 535, 535, 549, 549, 562, 562, 608, 608, 616, 616, 930, 930, 934, 934, 942, 942, 947, 947, 994, 994, 1004, 1004, 1055, 1055, 1094, 1094], "q = (1, 0, 0)": [24, 32, 34, 40, 40, 42, 44, 47, 52, 54, 55, 66, 69, 73, 78, 79, 82, 84, 84, 88, 94, 96, 101, 106, 106, 108, 108, 122, 123, 124, 134, 135, 137, 138, 152, 155, 164, 168, 172, 185, 196, 199, 205, 205, 209, 210, 221, 227, 237, 254, 278, 283, 342, 346, 347, 353, 409, 410, 430, 445, 448, 458, 459, 482, 506, 510, 517, 520, 525, 527, 535, 536, 539, 542, 560, 582, 596, 610, 613, 623, 923, 924, 939, 940, 941, 949, 951, 960, 987, 992, 1003, 1048, 1061, 1068, 1078, 1082], "q = (1, 0, 1/2)": [27, 27, 37, 37, 43, 43, 48, 48, 59, 59, 62, 62, 70, 70, 78, 78, 83, 83, 87, 87, 90, 90, 106, 106, 107, 107, 111, 111, 125, 125, 133, 133, 138, 138, 156, 156, 160, 160, 175, 175, 201, 201, 205, 205, 215, 215, 242, 242, 250, 250, 263, 263, 345, 345, 348, 348, 414, 414, 437, 437, 453, 453, 467, 467, 509, 509, 516, 516, 527, 527, 531, 531, 541, 541, 574, 574, 606, 606, 614, 614, 924, 924, 940, 940, 941, 941, 958, 958, 995, 995, 1015, 1015, 1068, 1068, 1081, 1081], "q = (1/2, 1/2, 0)": [31, 38, 38, 49, 51, 55, 59, 61, 63, 67, 67, 69, 74, 77, 80, 81, 83, 85, 91, 95, 101, 102, 110, 110, 115, 116, 121, 125, 126, 130, 131, 137, 140, 148, 152, 157, 157, 164, 172, 182, 210, 219, 227, 231, 254, 255, 263, 266, 271, 276, 280, 282, 342, 343, 356, 357, 406, 413, 429, 442, 450, 457, 460, 467, 498, 509, 514, 520, 524, 531, 532, 537, 539, 555, 564, 567, 601, 602, 616, 617, 928, 929, 939, 939, 956, 957, 960, 973, 1009, 1013, 1014, 1019, 1056, 1065, 1067, 1086], "q = (1/2, 1/2, 1/2)": [33, 37, 39, 45, 48, 51, 52, 59, 64, 68, 69, 72, 74, 76, 78, 81, 90, 92, 93, 95, 99, 103, 105, 109, 110, 118, 122, 124, 127, 132, 135, 136, 138, 146, 154, 157, 160, 165, 180, 180, 206, 208, 216, 218, 242, 244, 272, 272, 277, 280, 286, 292, 341, 346, 352, 362, 410, 419, 428, 430, 452, 457, 465, 465, 499, 506, 516, 517, 525, 529, 534, 536, 540, 552, 568, 568, 600, 607, 613, 620, 928, 929, 936, 941, 955, 957, 958, 973, 1004, 1004, 1022, 1022, 1056, 1061, 1073, 1090]}, "dispersion_cm-1": {"(ζ, 0, 0)": {"ζ = 0": [0, 0, 0, 17, 40, 43, 52, 60, 60, 61, 62, 67, 67, 70, 72, 79, 83, 86, "…", 1035, 1055, 1056, 1068, 1093], "ζ = 1/2*": [18, 24, 30, 38, 39, 42, 44, 49, 58, 59, 62, 65, 67, 72, 79, "…", 1041, 1058, 1064, 1069, 1090], "ζ = 1": [24, 31, 34, 40, 40, 42, 44, 47, 52, 54, 55, 66, 69, 73, 78, "…", 1048, 1061, 1069, 1078, 1082]}, "(0, ζ, 0)": {"ζ = 0": [0, 0, 0, 17, 40, 43, 52, 59, 60, 61, 62, 67, 67, 70, 74, 79, 83, "…", 1014, 1056, 1066, 1093, 1094], "ζ = 1/2*": [23, 35, 42, 44, 46, 51, 54, 62, 63, 66, 69, 75, 76, 78, 78, 83, "…", 1027, 1060, 1061, 1066, 1091], "ζ = 1": [24, 31, 34, 40, 40, 42, 44, 47, 52, 54, 55, 66, 69, 73, 78, "…", 1048, 1061, 1069, 1078, 1082]}, "(0, 0, ζ)": {"ζ = 0": [0, 0, 0, 17, 40, 43, 52, 60, 60, 61, 62, 67, 67, 70, 72, 79, 83, 86, "…", 1008, 1055, 1056, 1093, 1096], "ζ = 1/4*": [8, 14, 19, 25, 41, 42, 51, 55, 57, 58, 62, 62, 70, 72, 76, "…", 1007, 1055, 1056, 1093, 1095], "ζ = 1/2": [14, 14, 32, 32, 43, 43, 48, 48, 54, 54, 63, 63, 73, 73, 78, 78, 86, 86, 87, 87, 98, 98, 99, 99, 107, 107, 117, 117, 127, 127, "…", 947, 947, 994, 994, 1004, 1004, 1055, 1055, 1094, 1094]}}, "density_of_states": {"bin_width_cm-1": 100, "percent_of_modes": [22, 19, 12, 4, 9, 12, 4, 0, 0, 10, 7, 0]}, "mean_frequency_cm-1": 380, "mean_frequency_by_element_cm-1": {"Bi": 100, "P": 622, "O": 443}, "debye_temperature_of_the_mean_frequency_K": 729, "widest_gap_cm-1": 294, "branch_groups": [{"branches": 52, "range_cm-1": [0, 305], "kinetic_energy_percent": {"O": 48, "Bi": 46}}, {"branches": 4, "range_cm-1": [334, 362], "kinetic_energy_percent": {"O": 99}}, {"branches": 8, "range_cm-1": [404, 482], "kinetic_energy_percent": {"O": 95}}, {"branches": 12, "range_cm-1": [495, 582], "kinetic_energy_percent": {"O": 80, "P": 19}}, {"branches": 4, "range_cm-1": [596, 628], "kinetic_energy_percent": {"O": 77, "P": 22}}, {"branches": 16, "range_cm-1": [922, 1112], "kinetic_energy_percent": {"O": 68, "P": 32}}], "zero_point_energy_meV_per_atom": 70.6, "vibrational_free_energy_meV_per_atom": {"50 K": 70, "100 K": 66, "200 K": 52, "298 K": 30, "600 K": -73, "1000 K": -263}, "vibrational_entropy_J_per_K_mol_atoms": {"50 K": 3.8, "100 K": 9.4, "200 K": 18.3, "298 K": 25.1, "600 K": 39.5, "1000 K": 51.4}, "isochoric_heat_capacity_J_per_K_mol_atoms": {"50 K": 5.9, "100 K": 10.4, "200 K": 15.4, "298 K": 18.4, "600 K": 22.5, "1000 K": 23.9}, "isochoric_specific_heat_at_298_K_J_per_g_K": 0.278, "mean_on_site_force_constant_N_per_m": {"Bi": 183, "P": 946, "O": 272}, "rms_displacement_along_one_axis_at_298_K_Å": null, "rms_displacement_along_one_axis_at_0_K_Å": {"Bi": 0.034, "P": 0.044, "O": 0.068}, "rms_displacement_by_axis_at_298_K_Å": null}, "structure": {"cell": {"a": 12.427, "b": 7.152, "c": 13.335, "beta": 115.28}, "sites": [["Bi", "8f", 0.0637, 0.1996, 0.4799], ["Bi", "8f", 0.1363, 0.2012, 0.8351], ["P", "8f", 0.1688, 0.3095, 0.2866], ["O", "8f", 0.0602, 0.0946, 0.9569], ["O", "8f", 0.1019, 0.3069, 0.16], ["O", "8f", 0.1414, 0.1323, 0.3393], ["O", "8f", 0.1372, 0.4731, 0.3429], ["O", "8f", 0.1959, 0.1851, 0.685]], "relaxed_in": "r²SCAN", "starting_structure": "a calculated one from the Alexandria database"}, "ground_state": {"method": "r²SCAN", "program": "dft", "energy_above_hull_meV_per_atom": 74, "magnetic_order": "none"}, "notes_on_the_results": {"notes": ["The zone's boundary is listed only where a wave doubles the cell. The softest mode there has 76% of its kinetic energy on Bi and 17% on O, and moves the atoms mostly along b. O moves furthest.", "In the interpolation, a few waves near zero frequency give 12% of the atoms' mass-weighted mean square displacement when warm. So the displacements at 298 K are unsettled and may be far off, and those at 0 K and the sums at 50 to 200 K are less sure than the rest.", "The dispersion's lines are in the reciprocal axes of the conventional cell, and run from Γ up to the wave that doubles the primitive cell. A point with * is interpolated, which is least sure for the lowest branches, and can make a real mode imaginary. At ζ = 0 the longitudinal modes have their shift for that direction. Here the interpolation may well make the lowest modes too soft. Only the lowest and the highest modes are listed, and … stands for the rest."]}, "run_times": {"this_property": ["r²SCAN single point, 217 runs: from 16 s (32 atoms, 72 k-points) to 4.5 min (64 atoms, 36 k-points) on 16 vCPUs, summing to 7.1 h.", "r²SCAN DFPT permittivity and Born charges with their ground state (32 atoms, 32 k-points, further k-points of its own for the field's response): 2.3 min on 16 vCPUs (Intel Xeon).", "phonopy, phonon spectrum and thermal properties from given force constants (32 atoms): 16 s on 4 vCPUs (AMD EPYC).", "phonopy, phonon density of states from given force constants (32 atoms): 6 s on 4 vCPUs (AMD EPYC).", "phonopy, phonon dispersion from given force constants (32 atoms): 2 s on 4 vCPUs (AMD EPYC).", "Together these used 115 vCPU-hours."]}}